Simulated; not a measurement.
{"material": "monolayer WSSe (S side down) on Ag(110)", "family": "contacts to monolayer semiconductors", "design": {"channel": "S-down-WSSe", "contact": "Ag", "face": "(110)"}, "system": "monolayer WSSe (S side down) on Ag(110)", "channel": "WSSe (S side down)", "contact": "Ag", "contact_structure": "fcc", "contact_face": "(110)", "method": "One unstrained sheet on a slab of the contact, relaxed in r²SCAN+rVV10 by our DFT code, with 0.1 eV of Gaussian smearing, from a structure that the learned potential PET-MAD had chosen and relaxed. The Fermi level and the electrostatic potential are from r²SCAN+rVV10 single points in our DFT code. The work of separation is from r²SCAN+rVV10 single points on the whole and its two parts, in our DFT code. The free sheet's HSE06 band edges, from our DFT code, with corrections for spin–orbit coupling and the k-mesh from r²SCAN+rVV10 in VASP 6.6.1 (our patched build), are placed by the electrostatic potential at the sheet's innermost atoms. The values are the cells' weighted mean. The sheet can shift the work function even of this contact's underside, so that is taken from a single point on each bare slab, with the contact's atoms left in place, in r²SCAN+rVV10 in our DFT code. The change in the vacuum level is counted from that bare underside too, so it includes any change that the sheet makes by moving the contact's top atoms.", "check_against_measurements": {"summary": "Against published spectra of 18 monolayers on clean conductors (such as those of Bruix et al.), hole barriers were 0.20 eV off (root mean square, and 0.64 at worst), and the change from one channel to another 0.13 eV off, while three monolayer transistors' electron barriers (Xing et al. and Liu et al.) were 0.16 to 0.63 eV under the calculated ones. The change from one contact to another is much less sure: in those spectra it was 0.23 eV off, no better than predicting no change (0.20), and in devices, mostly of thicker flakes that were calculated as one sheet, it was 0.34 eV off against 0.42, a gain that rests on one laboratory's series, with only 5 of 14 large calculated changes measured at half their size or more. One more measured contact gave no result, as its relaxation didn't settle. A later comparison, with one spectrum each of MoSSe, WSSe, PtTe₂, phosphorene, arsenene and PbI₂ (such as that of Sakano et al.), was worse: their hole barriers were 0.38 eV off (0.73 for phosphorene), and a change of channel 0.41 eV, against 0.73 for predicting none. Beyond those, only the dichalcogenides of Mo and W, PtSe₂, InSe and GaSe were compared. The other properties, the metallic compounds and most of the other contacts weren't.", "properties": {"electron barrier": {"bar": "missed, with an error of 0.23 eV in a change of contact in spectra, against 0.20 for predicting no change, though it met the bar in devices and, over all the spectra, for a change of channel", "least_change_taken_as_resolved": "0.45 eV"}, "hole barrier": {"bar": "missed, with an error of 0.23 eV in a change of contact in spectra, against 0.20 for predicting no change, though it met the bar in devices and, over all the spectra, for a change of channel", "least_change_taken_as_resolved": "0.45 eV"}}, "failed": {"a barrier's change between two contacts, against spectra": "an error in a change of 0.23 eV, against a bar of 0.40 and 0.20 for predicting no change, though it beat that against devices"}}, "limits": "This is an ideal, clean and static contact to an undoped sheet, unlike a metal that is evaporated straight onto one. The free sheet's edges are moved rigidly, which leaves out the contact's screening of the gap and the mixing of their states. Barriers read from transistors can be far lower. Only pure Fe, Co and Ni have spin, and no charge density wave is looked for, though a contact's free top layer can relax into one. A thin slab's work function and the change in its vacuum level swing with its thickness, and the sheet can settle differently on each slab. Here the two slabs' changes are 0.26 eV apart (6.3% of the work function).", "notes": ["its edges are moved with the potential at its middle, so once carriers enter a band that lies on one side, the barriers can be off by about 0.3 eV"], "caution": "Some of these results are doubtful; see the notes after them.", "definitions": "The electron barrier is the sheet's conduction edge less the Fermi level, and the hole barrier the Fermi level less its valence edge. The spacing is between the two facing planes of atoms. The work of separation parts the two without letting either relax.", "free_sheet": {"structure": "Janus 2H", "lattice_A": [3.233, 3.233], "ionisation_energy_eV": 5.964, "electron_affinity_eV": 4.034}, "values": {"electron_barrier_eV": 0.296, "hole_barrier_eV": 1.634, "work_function_of_slab_underside_eV": 4.198, "vacuum_level_change_on_adding_sheet_eV": -0.517, "rigid_work_of_separation_J_per_m2": 0.731, "spacing_between_outer_planes_A": 2.522}, "cells": [{"contact_thickness": "6 planes", "contact_strains": [-0.0086, -0.0287], "area_A2": 45.26, "weight": 0.5, "values": {"electron_barrier_eV": 0.236, "hole_barrier_eV": 1.694, "work_function_of_slab_underside_eV": 4.267, "vacuum_level_change_on_adding_sheet_eV": -0.648, "rigid_work_of_separation_J_per_m2": 0.705, "spacing_between_outer_planes_A": 2.504}, "largest_force_eV_per_A": 0.014, "structure_from_learned_potential": {"cell_A": [[0.0, 5.6, 0.0], [-8.082, -2.8, 0.0], [0.0, 0.0, 27.072]], "symbols": ["W", "S", "Se", "W", "S", "Se", "W", "S", "Se", "W", "S", "Se", "W", "S", "Se", "Ag", "Ag", "Ag", "Ag", "Ag", "Ag", "Ag", "Ag", "Ag", "Ag", "Ag", "Ag", "Ag", "Ag", "Ag", "Ag", "Ag", "Ag", "Ag", "Ag", "Ag", "Ag", "Ag", "Ag"], "positions_A": [[-13.755, 0.969, 18.366], [-13.746, 2.83, 16.829], [-13.755, 2.829, 20.071], [-10.519, 0.97, 18.366], [-10.525, 2.83, 16.829], [-10.518, 2.83, 20.072], [-12.137, 3.761, 18.378], [-12.135, 5.627, 16.847], [-12.137, 5.634, 20.066], [-7.283, 0.964, 18.369], [-7.289, 2.828, 16.836], [-7.288, 2.832, 20.064], [-8.909, 3.763, 18.369], [-8.9, 5.628, 16.837], [-8.902, 5.631, 20.064], [0.008, -0.005, 14.312], [-4.047, -0.005, 14.373], [-0.01, 2.795, 14.313], [-4.045, 2.795, 14.295], [-6.056, 1.391, 12.898], [-2.027, 4.206, 12.902], [-6.057, -1.394, 12.898], [-2.028, 1.392, 12.901], [-4.041, 0.0, 11.412], [-8.082, 0.0, 11.412], [-4.041, 2.8, 11.412], [-8.082, -2.8, 11.412], [-2.021, 4.2, 9.914], [-6.062, -1.4, 9.914], [-2.021, 1.4, 9.914], [-6.062, 1.4, 9.914], [0.0, 2.8, 8.389], [-4.041, 2.8, 8.389], [0.0, 0.0, 8.389], [-4.041, 0.0, 8.389], [-6.062, -1.4, 7.0], [-2.021, 1.4, 7.0], [-6.062, 1.4, 7.0], [-2.021, 4.2, 7.0]]}, "structure_after_dft": {"cell_A": [[0.0, 5.6, 0.0], [-8.082, -2.8, 0.0], [0.0, 0.0, 27.072]], "symbols": ["W", "S", "Se", "W", "S", "Se", "W", "S", "Se", "W", "S", "Se", "W", "S", "Se", "Ag", "Ag", "Ag", "Ag", "Ag", "Ag", "Ag", "Ag", "Ag", "Ag", "Ag", "Ag", "Ag", "Ag", "Ag", "Ag", "Ag", "Ag", "Ag", "Ag", "Ag", "Ag", "Ag", "Ag"], "positions_A": [[-13.755, 0.978, 18.315], [-13.738, 2.833, 16.773], [-13.749, 2.83, 20.03], [-10.509, 0.978, 18.315], [-10.527, 2.833, 16.772], [-10.516, 2.831, 20.03], [-12.133, 3.756, 18.327], [-12.132, 5.63, 16.797], [-12.132, 5.639, 20.014], [-7.272, 0.964, 18.321], [-7.296, 2.83, 16.785], [-7.284, 2.835, 20.018], [-8.91, 3.764, 18.32], [-8.886, 5.631, 16.785], [-8.898, 5.634, 20.019], [0.024, -0.0, 14.277], [-4.04, -0.004, 14.298], [-0.025, 2.798, 14.278], [-4.042, 2.801, 14.26], [-6.059, 1.393, 12.897], [-2.019, 4.208, 12.894], [-6.064, -1.391, 12.894], [-2.023, 1.393, 12.897], [-4.041, 0.0, 11.418], [-8.082, 0.0, 11.418], [-4.041, 2.8, 11.418], [-8.082, -2.8, 11.418], [-2.021, 4.2, 9.961], [-6.062, -1.4, 9.961], [-2.021, 1.4, 9.961], [-6.062, 1.4, 9.961], [0.0, 2.8, 8.462], [-4.041, 2.8, 8.462], [0.0, 0.0, 8.462], [-4.041, 0.0, 8.462], [-6.062, -1.4, 7.102], [-2.021, 1.4, 7.102], [-6.062, 1.4, 7.102], [-2.021, 4.2, 7.102]]}}, {"contact_thickness": "7 planes", "contact_strains": [-0.0086, -0.0287], "area_A2": 45.26, "weight": 0.5, "values": {"electron_barrier_eV": 0.356, "hole_barrier_eV": 1.574, "work_function_of_slab_underside_eV": 4.128, "vacuum_level_change_on_adding_sheet_eV": -0.385, "rigid_work_of_separation_J_per_m2": 0.758, "spacing_between_outer_planes_A": 2.539}, "largest_force_eV_per_A": 0.032, "structure_from_learned_potential": {"cell_A": [[0.0, 5.6, 0.0], [-8.082, -2.8, 0.0], [0.0, 0.0, 28.556]], "symbols": ["W", "S", "Se", "W", "S", "Se", "W", "S", "Se", "W", "S", "Se", "W", "S", "Se", "Ag", "Ag", "Ag", "Ag", "Ag", "Ag", "Ag", "Ag", "Ag", "Ag", "Ag", "Ag", "Ag", "Ag", "Ag", "Ag", "Ag", "Ag", "Ag", "Ag", "Ag", "Ag", "Ag", "Ag", "Ag", "Ag", "Ag", "Ag"], "positions_A": [[-6.482, 3.771, 19.851], [-6.488, 5.631, 18.314], [-6.48, 5.631, 21.556], [-3.245, 3.765, 19.854], [-3.252, 5.629, 18.322], [-3.25, 5.633, 21.549], [-4.871, 6.564, 19.854], [-4.862, 8.429, 18.322], [-4.865, 8.432, 21.549], [-0.017, 3.762, 19.863], [-0.015, 5.628, 18.332], [-0.016, 5.636, 21.551], [-1.635, 6.57, 19.851], [-1.625, 8.431, 18.314], [-1.634, 8.43, 21.556], [-0.003, -0.005, 15.78], [-4.035, -0.004, 15.801], [-0.005, 2.794, 15.858], [-4.051, 2.796, 15.803], [-6.068, 1.392, 14.386], [-2.016, 4.191, 14.385], [-6.067, -1.394, 14.388], [-2.018, 1.406, 14.386], [-4.041, 0.0, 12.905], [-8.082, 0.0, 12.905], [-4.041, 2.8, 12.905], [-8.082, -2.8, 12.905], [-2.021, 4.2, 11.394], [-6.062, -1.4, 11.394], [-2.021, 1.4, 11.394], [-6.062, 1.4, 11.394], [0.0, 2.8, 9.922], [-4.041, 2.8, 9.922], [0.0, 0.0, 9.922], [-4.041, 0.0, 9.922], [-6.062, -1.4, 8.38], [-2.021, 1.4, 8.38], [-6.062, 1.4, 8.38], [-2.021, 4.2, 8.38], [-4.041, 2.8, 7.0], [-8.082, -2.8, 7.0], [-4.041, 0.0, 7.0], [-8.082, 0.0, 7.0]]}, "structure_after_dft": {"cell_A": [[0.0, 5.6, 0.0], [-8.082, -2.8, 0.0], [0.0, 0.0, 28.556]], "symbols": ["W", "S", "Se", "W", "S", "Se", "W", "S", "Se", "W", "S", "Se", "W", "S", "Se", "Ag", "Ag", "Ag", "Ag", "Ag", "Ag", "Ag", "Ag", "Ag", "Ag", "Ag", "Ag", "Ag", "Ag", "Ag", "Ag", "Ag", "Ag", "Ag", "Ag", "Ag", "Ag", "Ag", "Ag", "Ag", "Ag", "Ag", "Ag"], "positions_A": [[-6.472, 3.782, 19.849], [-6.49, 5.638, 18.305], [-6.477, 5.636, 21.565], [-3.236, 3.767, 19.853], [-3.257, 5.635, 18.316], [-3.246, 5.638, 21.552], [-4.872, 6.567, 19.853], [-4.85, 8.435, 18.315], [-4.862, 8.438, 21.553], [-0.013, 3.758, 19.86], [-0.012, 5.634, 18.328], [-0.013, 5.642, 21.547], [-1.636, 6.583, 19.849], [-1.618, 8.438, 18.305], [-1.63, 8.435, 21.566], [-0.001, -0.004, 15.762], [-4.016, -0.005, 15.775], [-0.001, 2.792, 15.786], [-4.068, 2.795, 15.775], [-6.064, 1.392, 14.372], [-2.02, 4.191, 14.371], [-6.06, -1.395, 14.368], [-2.023, 1.405, 14.369], [-4.041, 0.0, 12.889], [-8.082, 0.0, 12.889], [-4.041, 2.8, 12.889], [-8.082, -2.8, 12.889], [-2.021, 4.2, 11.392], [-6.062, -1.4, 11.392], [-2.021, 1.4, 11.392], [-6.062, 1.4, 11.392], [0.0, 2.8, 9.935], [-4.041, 2.8, 9.935], [0.0, 0.0, 9.935], [-4.041, 0.0, 9.935], [-6.062, -1.4, 8.41], [-2.021, 1.4, 8.41], [-6.062, 1.4, 8.41], [-2.021, 4.2, 8.41], [-4.041, 2.8, 7.042], [-8.082, -2.8, 7.042], [-4.041, 0.0, 7.042], [-8.082, 0.0, 7.042]]}}], "notes_on_the_results": {"notes": ["the sheet is polar, so its ionisation energy and affinity are those of the side that faces the contact; on the free sheet's far side the vacuum level differs from that side's by −0.71 eV, in r²SCAN+rVV10", "some of the sheet's atoms lie about a bond's length from the contact's, so mixed states may lie in its gap"]}, "run_times": ["starting structure from the learned potential PET-MAD, 2 runs (39 to 43 atoms): 26 to 36 s each on 16 vCPUs (AMD EPYC).", "r²SCAN+rVV10 relaxation in our DFT code, 2 runs (39 to 43 atoms): 104 to 258 s each on 16 vCPUs (AMD EPYC, Intel Xeon).", "r²SCAN+rVV10 single point in our DFT code, 2 runs (39 to 43 atoms): 149 to 273 s each on 16 vCPUs (Intel Xeon).", "r²SCAN+rVV10 single points on the whole and its two parts in our DFT code, 2 runs (39 to 43 atoms): 95 to 188 s each on 16 vCPUs (AMD EPYC, Intel Xeon).", "single point in r²SCAN+rVV10, in our DFT code, 2 runs (24 to 28 atoms): 66 to 161 s each on 8 vCPUs (AMD EPYC, Intel Xeon)."]}